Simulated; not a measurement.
{"formula": "CaSc2S4", "space_group": "Cmcm", "property": "band gap", "method": {"name": "HSE06, without phonons or spin–orbit coupling, but for the values that name the coupling", "program": "dft", "known_error": "In our tests on 150 semiconductors to which it gave 1 to 4 eV, HSE06 missed the measured gap by 0.3 eV on average, and was up to about 1 eV too narrow in ionic ones."}, "notes": ["HSE06's band edges were sought on its k-mesh, at points where the ground state's bands lie at or near their edges, and where its own levels pointed to a narrower gap. So a place that symmetry doesn't fix is usually taken from those bands, and is only rough.", "Coordinates of k are in the reciprocal axes of the conventional cell."], "structure": {"cell": {"a": 3.73, "b": 12.241, "c": 12.747}, "sites": [["Ca", "4c", 0, 0.1123, 0.25], ["Sc", "8f", 0, 0.3657, 0.069], ["S", "4a", 0, 0, 0], ["S", "4c", 0, 0.4468, 0.25], ["S", "8f", 0, 0.2704, 0.6138]], "relaxed_in": "r²SCAN", "starting_structure": "a calculated one from the Alexandria database"}, "values": {"band_gap_eV": 1.76, "gap_type": "indirect", "valence_top_at": "Γ", "conduction_bottom_at": "zone-boundary point k = (0, 1, 0)", "least_direct_gap_eV": 2.25, "least_direct_gap_at": "near k = (0, 0.66, 0)", "band_gap_with_spin_orbit_eV": 1.75}, "ground_state": {"method": "r²SCAN", "program": "dft", "energy_above_hull_meV_per_atom": 10, "band_gap_eV": 1.16, "magnetic_order": "none"}, "notes_on_the_results": {"notes": ["The gap with spin–orbit coupling is HSE06's, less the 0.01 eV that the coupling takes from the gap in r²SCAN on this structure.", "The remaining notes are on the crystal's structure and ground state.", "The crystal lies 10 meV per atom above another structure of this formula, a measured one (COD 2106988) in space group Pnma."]}, "run_times": {"this_property": ["HSE06 single point with band energies (14 atoms, 96 k-points, bands at 1 k-point): 27 s on 16 vCPUs (AMD EPYC).", "r²SCAN+SOC single point with band energies (14 atoms, 40 k-points, with a search for the band edges over many further k-points): 13 s on 16 vCPUs (AMD EPYC).", "Together these used 11 vCPU-minutes.", "Of these, the runs added for a study of the band edges with spin–orbit coupling (methods run: r²SCAN+SOC) used 3.5 vCPU-minutes.", "A calculation may also rest on runs that weren't added for it."]}}